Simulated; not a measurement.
{"material": "amorphous As₃₀Ge₂₄Te₂₆S₂₀", "nominal_atomic_percent": {"As": 30.0, "Ge": 24.0, "S": 20.0, "Te": 26.0}, "how_its_cells_were_made": "A learned potential (a NEP) cooled 6 melts of about 100 atoms (starting temperature 1200 K) at 0.7 K/ps, under 0.3 GPa, and another, PET-MAD, annealed them. VASP, in r²SCAN+rVV10 without spin, then relaxed each glass's atoms and volume at 0 K. The melts were cooled under a load, which was chosen to bring six trial glasses near their measured densities. So fast a quench leaves more disorder than a real glass has, and the composition may really crystallise or unmix.", "cell": "Number 4 of 6. One cell's values scatter about the glass's.", "atoms_in_the_cell": {"As": 30, "Ge": 24, "S": 20, "Te": 26}, "structure": {"method": "A learned potential's quench, last relaxed in r²SCAN+rVV10 by our DFT code.", "cubic_cell_side_angstrom": 14.091, "positions_angstrom": {"As": [[9.94, 10.22, 5.6], [12.92, 2.16, 9.73], [11.14, 9.06, 3.79], [8.88, 7.18, 10.03], [13.89, 5.95, 12.06], [11.72, 14.07, 6.09], [12.1, 3.98, 6.58], [13.61, 7.95, 0.76], [0.52, 8.31, 12.6], [6.79, 8.16, 11.01], [10.29, 13.93, 11.47], [12.73, 9.54, 11.56], [7.19, 8.53, 3.05], [11.25, 10.68, 1.88], [9.55, 12.22, 13.15], [14.09, 0.56, 5.48], [9.21, 9.74, 0.76], [14.01, 3.05, 5.24], [3.1, 3.87, 4.05], [9.49, 7.82, 2.39], [7.46, 13.04, 7.92], [12.15, 6.17, 13.85], [12.02, 0.94, 0.17], [6.53, 5.14, 3.4], [7.42, 10.87, 2.27], [1.4, 1.65, 1.95], [13.64, 4.27, 8.52], [5.0, 3.47, 2.47], [12.67, 13.83, 12.04], [13.59, 2.85, 0.89]], "Ge": [[4.03, 5.15, 0.97], [9.96, 13.71, 0.99], [2.85, 2.56, 10.43], [1.41, 6.64, 1.68], [9.31, 6.76, 5.97], [5.53, 0.11, 12.09], [9.91, 4.27, 8.76], [9.72, 3.72, 3.34], [7.04, 12.23, 12.7], [5.69, 0.48, 8.9], [3.53, 12.01, 1.24], [2.34, 9.62, 4.22], [5.15, 5.91, 12.99], [11.55, 1.85, 7.67], [8.05, 2.32, 13.85], [2.46, 0.96, 13.82], [7.51, 10.53, 10.86], [12.67, 3.16, 3.19], [2.08, 7.3, 5.18], [2.19, 10.97, 7.32], [3.81, 6.03, 10.31], [4.68, 12.29, 5.06], [2.72, 8.77, 8.5], [10.0, 12.49, 9.35]], "S": [[3.57, 7.28, 12.17], [9.36, 2.03, 8.22], [1.32, 2.06, 12.32], [4.66, 1.5, 13.69], [10.84, 1.81, 3.36], [2.11, 4.79, 9.78], [4.51, 10.1, 4.62], [11.47, 5.1, 3.31], [0.95, 10.9, 5.43], [2.54, 12.8, 13.46], [5.48, 4.75, 11.08], [4.2, 13.6, 10.38], [1.85, 4.72, 0.54], [0.62, 6.3, 3.79], [10.37, 12.52, 2.86], [3.6, 7.23, 1.82], [8.16, 0.79, 1.51], [4.49, 7.37, 8.57], [9.72, 10.46, 10.44], [3.56, 12.76, 6.95]], "Te": [[7.25, 7.39, 13.48], [12.55, 6.41, 9.86], [0.85, 11.66, 9.48], [5.66, 10.57, 0.29], [13.14, 11.52, 13.25], [6.34, 10.8, 8.55], [4.15, 5.67, 5.65], [10.8, 8.52, 7.39], [8.98, 4.87, 11.28], [10.68, 2.95, 13.26], [7.16, 13.0, 5.31], [13.99, 13.8, 2.89], [1.05, 1.48, 8.56], [12.31, 12.16, 7.83], [4.95, 2.77, 7.75], [10.8, 8.14, 12.75], [7.6, 8.92, 5.58], [7.74, 5.8, 8.0], [0.65, 7.48, 7.4], [8.3, 4.63, 1.32], [1.61, 10.29, 1.81], [4.17, 13.85, 3.01], [7.8, 3.54, 5.09], [7.29, 1.45, 10.78], [2.85, 10.1, 10.71], [3.57, 1.73, 5.55]]}}, "density": {"method": "The volume that VASP's r²SCAN+rVV10 gave after the learned potential's quench.", "known_error": "It was about 4% under the measured density in 32 chalcogenide glasses and films.", "g_per_cm3": 4.72}, "thermal_conductivity": {"method": "Calculated by the harmonic theory of Allen and Feldman, in r²SCAN+rVV10 without spin, by our plane-wave PAW DFT code. That relaxed the cell's atoms again at its volume, to 0.003 eV/Å, and found its force constants by perturbation theory, at 300 eV and Γ. They were interpolated to 4×4×4 wavevectors, with the long-ranged forces of the Born charges. A mode's diffusivity sums its couplings to the others by the heat flux, and we gave that sum's delta function a Gaussian's standard deviation of 0.45 meV, which is four spacings of the lower half of the modes. The modes have Bose–Einstein statistics, and the structure is frozen at every temperature. Anharmonicity, the long free paths of sound waves, any electrons' heat and a film's interfaces are left out.", "known_error": "It usually reads low, and it failed its check on changes. For about 35 chalcogenide glasses and films at room temperature, it gave a median of about 0.75 of the measured value, and 0.6 to 1.15 for eight in ten. Most bulk selenides read about 0.7, as did Ge₂Sb₂Te₅, the best-measured film, while one laboratory's films and two Te-rich glasses mostly read high. It followed the changes among bulk Ge–Ga–Se glasses, but among like tellurides it did worse than assuming none. Other temperatures are unchecked, and many such glasses soften or crystallise below 600 K.", "cautions": ["Some of these results are doubtful; see the notes after them."], "at_300_k_w_per_m_k": 0.166, "along_x_y_and_z_at_300_k_w_per_m_k": [0.146, 0.167, 0.186], "by_temperature_w_per_m_k": {"100 K": 0.15, "150 K": 0.159, "200 K": 0.163, "250 K": 0.165, "300 K": 0.166, "400 K": 0.167, "500 K": 0.168, "600 K": 0.168}, "notes_on_the_results": {"cautions": ["In this cell, some interpolated modes away from Γ are imaginary, and are left out."]}}, "dielectric_response": {"method": "Perturbation theory in r²SCAN+rVV10 by our DFT code, on one shifted k-point, with the ions' part from the harmonic modes at Γ. One soft mode can dominate that part in a cell.", "known_error": "These weren't checked against measurements, and defect levels in a quenched cell's gap can inflate them. In 99 chalcogenide cells the electronic constant was a median 6% above that of a method in VASP, and the static one 9%. In this cell, the program warned that the k-points may be too few for this response.", "electronic_dielectric_constant": 13.8, "static_dielectric_constant": 20.9, "mean_born_charges_e": {"As": 0.47, "Ge": 2.15, "S": -2.03, "Te": -0.97}}, "run_times": ["r²SCAN+rVV10 relaxation, perturbation theory with a field and Allen–Feldman sums in our DFT code (100 atoms): 660 s on 16 vCPUs (AMD EPYC)."]}